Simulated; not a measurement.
{"fragment": "H", "formula": "H", "covered_by": "Si*, 10 in the cell, or 10.3 a nm²", "face": "CsCl-type RuSi(110)", "about": "Part of a network of reactions for the thermal atomic layer deposition of RuSi on itself. The slab was cut from the crystal at rev-vdW-DF2's lattice (a = 2.931 Å), and is 6.3 Å thick, with its lowest 50% of atoms held and Ru and Si outermost. In rev-vdW-DF2 it had the lowest surface energy of 8 endings of 5 low-index faces that aren't polar, each in its smallest cell, at chemical potentials midway between those of the film's equilibria with its two neighbouring solids. In rev-vdW-DF2's tests of this slab with Cl, CO and an adatom, a finer k-mesh than the energies' moved an energy of adsorption by up to 0.03 eV (1.5%), a wider cell (where the site was the same) by 0.02 eV (1.1%), and more held layers by 0.04 eV (2.2%), where the percentages are of those energies' mean size. The film is taken to be this form of the crystal, though it may grow in another, or be amorphous.", "method": "Plane-wave PAW DFT in our DFT code. rev-vdW-DF2 made the structures and vibrations, from starts that learned potentials proposed, and r²SCAN+rVV10, optB88-vdW and RPBE are single points on those structures. optB88-vdW is close kin to rev-vdW-DF2, so their agreement shows little. RPBE has no dispersion, so it binds large fragments too weakly, to the slab and to each other. A star marks what is adsorbed. Energies are electronic, with no zero-point energy unless they say so. PET-MAD ran with D3 dispersion. The slab is Ru32Si32, with its lowest 32 atoms held, in a cell of 0.97 nm² by 22.5 Å, with a dipole correction. Its k-mesh is 2×2 shifted for structures and 3×3 for energies, which are extrapolated from a Gaussian smearing of 0.2 eV. Each energy had a search for lower electronic states. rev-vdW-DF2's also tested for a magnet, and the other methods have spin only where it found one. In a bond or a structure the slab's atoms are marked (s) and the layer's (l), and z is from the slab's highest atom under the layer alone. Atoms count as bonded within 1.22 times the sum of their covalent radii plus 0.1 Å, and hollows of different stacking aren't told apart. Wavenumbers are with the slab held still, so by the reduced mass the stretch of a bond to one of its atoms is too low, by up to about half where that atom is much the lighter. The layer is held still too, so the stretch of a heavy atom's bond to one of its light atoms can be several times too low. The layer serves as the surface. Its atoms stay near their places in the lowest arrangement found in which all touch the slab, and none of the slab's moves by over about 1.8 Å. Each energy is taken against that layer alone. Whatever the equation names is added to the whole layer. Whether such a layer would form, or last at a process's temperature, isn't tested here.", "the_layer_alone_in_rev-vdW-DF2": {"copies_by_their_bonds": {"Si to 2 Ru and 1 Si": 8, "Si to 1 Ru": 2}, "contacts_of_bonding_length_between_copies": {"Si–Si": 13}}, "known_errors": ["Against 9 binding energies of H, O and small molecules on Ru, Rh and Ir, derived from measurements, the mean absolute error was 0.33 eV (29% of the mean size) in rev-vdW-DF2, 0.49 (43%) in r²SCAN+rVV10, 0.33 (29%) in optB88-vdW and 0.29 (25%) in RPBE. In rev-vdW-DF2, all of them were too strong. RPBE's error is mostly that of NH₃ and two alkanes, which it binds too weakly or not at all. In rev-vdW-DF2, 7 differences between them of over 0.2 eV (0.61 on average) were 25% off, and 100% had the right sign. So rev-vdW-DF2 missed our pass mark (0.2 eV and 25%, with differences under 50% off and 85% right in sign). Trends between faces are barely tested. No measured case had a halogen, a precursor or a large ligand, or was on Mo or a compound.", "That check is of clean faces. Among spectators only two values were checked, water's binding among O on Ru and CO's barrier to burning among O on Rh (with 0.44 of a layer, against the measured 0.5), and the mean absolute error was 0.18 eV (20% of the mean size) in rev-vdW-DF2, 0.33 (37%) in r²SCAN+rVV10, 0.18 (21%) in optB88-vdW and 0.27 (30%) in RPBE. These are too few for a pass.", "A lower arrangement may exist. A fragment that is no step's reactant has seldom had such a start.", "Of 161 random states and tops on covered faces, a search twice as long from another seed found one lower by over 0.1 eV for 29 (18%), by 1.12 eV at most, and only a higher one for 25. It found one for 1 of the 2 that had none.", "In 14 random cases with no spin in the narrower cells, VASP's r²SCAN+rVV10 gave the saddles' heights over their two ends within 0.008 eV of this program's on average (1.0% of their mean size), and 0.04 eV at worst."], "search": "The learned potential PET-MAD relaxed 32 starts. Another learned potential relaxed the lowest again, with more starts. DFT relaxed 2 of the proposed structures.", "reaction": "0.5 H2(g) → H*", "its_energy_eV": {"covered": {"rev-vdW-DF2": -0.34, "r²SCAN+rVV10": -0.45, "optB88-vdW": -0.32, "RPBE": -0.28, "range": "0.17 eV, 49% of their mean size (0.13 eV without RPBE)", "signs": "agree"}, "clean": {"rev-vdW-DF2": -0.22, "r²SCAN+rVV10": -0.28, "optB88-vdW": -0.19, "RPBE": -0.09}}, "rise_from_the_clean_face_eV": {"rev-vdW-DF2": -0.12, "r²SCAN+rVV10": -0.17, "optB88-vdW": -0.13, "RPBE": -0.19, "range": "0.07 eV, 46% of their mean size (0.05 eV without RPBE)", "signs": "agree"}, "in_rev-vdW-DF2": {"bonded": "H to 1 Si", "bonded_on_the_clean_face": "H to 1 Ru", "bonds_to_the_slab_Å": {"H1–Si(l)": [1.5]}, "bader_charge_e": -0.6, "work_function_eV": {"the_layer_alone": 4.78, "with_it": 4.69}, "wavenumbers_cm-1": "529 561 2055", "structure_Å": "H1 0.00 0.00 3.21; Si(l) -0.34 0.47 1.83"}, "run_times": ["a search for a fragment's layers with the learned potential PET-MAD (84 atoms): 1,604 s on 16 vCPUs (AMD EPYC).", "anneals by molecular dynamics, and relaxations with a learned potential, and not DFT (74 atoms): 98 s on one shared H100.", "relaxations with a learned potential, and not DFT, 2 runs (74 to 75 atoms): 1 to 5 s each on one shared H100.", "rev-vdW-DF2 relaxation of a slab in our DFT code, 6 runs (74 to 75 atoms): 42 to 86 s each on 16 vCPUs (AMD EPYC, Intel Xeon).", "rev-vdW-DF2 single point on a slab in our DFT code, with a search for lower electronic states, 3 runs (74 to 75 atoms): 20 to 675 s each on 16 vCPUs (AMD EPYC, Intel Xeon).", "a search for a fragment's poses with the learned potential PET-MAD (75 atoms): 63 s on 16 vCPUs (AMD EPYC).", "r²SCAN+rVV10 single point on a slab in our DFT code, with a search for lower electronic states, 2 runs (74 to 75 atoms): 69 to 127 s each on 16 vCPUs (AMD EPYC).", "optB88-vdW single point on a slab in our DFT code, with a search for lower electronic states, 2 runs (74 to 75 atoms): 27 to 34 s each on 16 vCPUs (AMD EPYC).", "RPBE single point on a slab in our DFT code, with a search for lower electronic states, 2 runs (74 to 75 atoms): 33 to 41 s each on 16 vCPUs (AMD EPYC, Intel Xeon).", "rev-vdW-DF2 force constants of an adsorbate by finite differences in our DFT code (75 atoms): 53 s on 16 vCPUs (AMD EPYC)."]}